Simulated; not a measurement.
{"formula": "CsGaSn2F8", "space_group": "P-1", "property": "spin–orbit splittings at the band edges", "method": {"name": "r²SCAN with spin–orbit coupling", "program": "dft", "known_error": "In our tests on 11 semiconductors with no atom heavier than tellurium, r²SCAN's split-off energies were typically 5% under the measured ones (in Carrier and Wei, arXiv:cond-mat/0403409), while its gaps are usually too narrow, and its spin splittings have had only one test against measurement (Sakano et al., arXiv:1205.3005)."}, "notes": ["The bands, and so the gap, were made self-consistent with spin–orbit coupling, with no atom moved.", "The crystal has an inversion, which with time reversal keeps every level twofold, so no band's spins are split.", "Coordinates of k are in the reciprocal axes of the conventional cell.", "The remaining notes are on the crystal's structure and ground state.", "The gap of a halide in r²SCAN is typically 25 to 35% too narrow, by our tests."], "caution": "The crystal's structure or ground state is in some doubt; see the notes after the results.", "values": {"r²SCAN_gap_without_the_coupling_eV": 3.38, "r²SCAN_gap_with_the_coupling_eV": 3.36, "valence_top_at": "near k = (0.38, −0.25, 0)", "conduction_bottom_at": "Γ", "valence_spin_splitting_meV": 0, "valence_spin_splitting_coefficient_α_eV_Å": 0, "conduction_spin_splitting_meV": 0, "conduction_spin_splitting_coefficient_α_eV_Å": 0}, "structure": {"cell": {"a": 5.413, "b": 5.116, "c": 8.002, "alpha": 86.31, "beta": 90.89, "gamma": 83.7}, "sites": [["Cs", "1a", 0, 0, 0], ["Ga", "1b", 0, 0, 0.5], ["Sn", "2i", 0.4481, 0.4897, 0.299], ["F", "2i", 0.0759, 0.7094, 0.3683], ["F", "2i", 0.2527, 0.17, 0.3825], ["F", "2i", 0.2383, 0.8638, 0.6684], ["F", "2i", 0.2898, 0.4261, 0.0783]], "relaxed_in": "r²SCAN", "starting_structure": "a calculated one from the Alexandria database"}, "ground_state": {"method": "r²SCAN", "program": "dft", "energy_above_hull_meV_per_atom": 53, "magnetic_order": "none"}, "notes_on_the_results": {"notes": ["Without the coupling, neither edge is a threefold level that lies clear of the other bands, so no split-off energy is given.", "The remaining notes are on the crystal's structure and ground state.", "The crystal's relaxation moved far from the starting structure.", "Started from a learned potential's guess instead, DFT relaxes the crystal into another form, with space group P-1 and 18.58 Å³ per atom, which is 37 meV per atom lower, and which the energy above the hull doesn't count."]}, "run_times": {"this_property": ["r²SCAN+SOC single point with band energies (12 atoms, 48 k-points, with a search for the band edges over many further k-points): 17 s on 16 vCPUs (Intel Xeon)."]}}